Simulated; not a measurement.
{"material": "amorphous SiO₂/largely crystalline HfO₂ with an oxide layer of 50% Nb and 50% Tm, at 10.9×10¹⁴ cations/cm²", "family": "thinner and thicker dipole layers between amorphous silica and largely crystalline hafnia", "design": {"dopant": "Nb", "codopant": "Tm", "share": 50, "cations": 12}, "added_cations_1e14_per_cm2": {"Nb": 5.44, "Tm": 5.44}, "method": "Learned potentials made this structure. NEP89 quenched the two films, and PET-MAD relaxed them, and then, with every mass set to 25 u, melted the middle of the stack at 5000 K, held it at 3200 K for 4.5 ps, cooled it to 1400 K in 9 ps and then to 100 K, and relaxed it. r²SCAN in our DFT code at 500 eV (PAW, Γ point, dipole correction) then relaxed it for up to 12 steps, towards 0.12 eV/Å. Atoms tagged 0 stayed where the potentials put them, and those tagged 2 moved as one body. The undoped stacks' and crystalline oxides' values were calculated beforehand in our DFT code, with the same PAW files. A threshold shift is the vacuum step of a blank, which is the same stack with a layer of HfO₂, less this stack's. The learned potential is poor for open 4f shells, so it melted Lu in place of Tm, and only the DFT relaxation tells the two apart. There Tm is trivalent, with its 4f electrons held in the core, so their levels are left out of the gap. The blank's layer has as many cations as this one. What HSE06 adds to the blank is taken from a blank with eight. No cell was tested for whether bonds still join the silica to the hafnia.", "check_against_measurements": "At this dose the method failed its check. With La, Al and Y, mean shifts from the blank were 0.37 V off, where predicting no shift gives 0.29, though the three came out in the measured order. From the stack with no layer, which wasn't the check's zero, they were 0.20 V off. The measured values were interpolated or scaled from other doses, and the other elements and quantities are unchecked at this one. No measured shift was compared for Nb. No measured shift was compared for Tm.", "limits": "There is no silicon channel, gate metal or fixed charge, and the layer was put at the interface by hand. The potentials have no explicit long-range electrostatics. PET-MAD's energies favour large dipoles more than r²SCAN's do, so it probably exaggerates differences between layers. The slab's free faces can set its gap. The melt's height is fixed by an assumed volume for each oxide, which the added thickness mostly repeats.", "note": "This is one small glass. Its step scatters from glass to glass by 0.6 to 1.2 V, depending on the layer, so only the mean of many is a prediction. A state's shares are as our DFT code divides it among the atoms, and another division would give other shares.", "caution": "Some of these results are doubtful; see the notes after them.", "zero_of_the_shifts": "The blank only adds HfO₂ to HfO₂, which should shift nothing, yet its vacuum step lies 0.41 ± 0.05 V from that of the stack with no layer, for an unknown cause. So the zero of these shifts is unsure by about that much, and those from the blank were mostly more negative than the measured ones. This layer's mean shift is negative from the blank and positive from the stack with no layer, so the calculation doesn't show which way it moves a threshold.", "threshold_shift_of_all_cells_V": {"mean": -0.107, "standard_error": 0.078, "cells": 128, "mean_from_the_stack_with_no_layer": 0.303}, "r2SCAN": {"vacuum_step_hafnia_less_silica_eV": -1.78, "slab_gap_eV": 2.848, "highest_filled_state_shares": {"Si": 0.04, "O": 0.95, "Hf": 0.0, "Nb": 0.0, "Tm": 0.01}, "lowest_empty_state_shares": {"Si": 0.01, "O": 0.33, "Hf": 0.0, "Nb": 0.65, "Tm": 0.01}, "threshold_shift_V": -0.448, "largest_force_left_eV_per_angstrom": 0.292, "dopants": {"Nb": {"effective_coordination_number": 4.19, "oxygen_bond_angstrom": 1.879, "share_of_its_oxygens_on_Si": 0.26, "share_of_its_oxygens_on_Hf": 0.22}, "Tm": {"effective_coordination_number": 5.09, "oxygen_bond_angstrom": 2.197, "share_of_its_oxygens_on_Si": 0.48, "share_of_its_oxygens_on_Hf": 0.12}}, "Si_O_Si_bridges": 38, "oxygens_on_one_Si": 20, "O_O_bonds": 0}, "structure_from_the_learned_potentials": {"cell_angstrom": [10.5, 10.5, 31.0], "elements": "Si O O O O O O Si O Si O O Si O Si Si O O O O O O O Si O Si Si Si O Si O O Si O Si O O O Si Si O O O O O O Si Si O O O O O O Si Si O O O O O Si Si O O O O Si O Si O Si O Hf Hf O Hf Hf Hf O O Hf Hf O O Hf Hf O Hf O O O O O O O Hf O Hf Hf O O O Hf O O O O O O Hf O O Hf O O O Hf O O O Hf O O O Hf O Hf O O O O O O O Hf Hf O Hf Hf O O O O Nb Nb Tm O Nb O O O O Nb O Nb O Tm O O O O O O Nb O O Tm O O Tm O Tm O O O Tm O O O", "tags": "000101010101000101100110101010011100000101101001111000110010110010111110122221212221221211212122211112212211221111111222222112211121212112212111111111111111111111111111111111111111", "positions_angstrom": [[4.192, 7.309, 6.325], [10.113, 2.678, 7.001], [5.676, 0.878, 5.203], [0.629, 4.038, 13.004], [7.445, 2.252, 6.708], [3.21, 8.456, 11.78], [2.158, 2.069, 6.479], [4.639, 9.161, 11.375], [2.629, 6.923, 6.097], [0.144, 1.504, 11.471], [1.363, 6.406, 8.426], [2.199, 6.616, 13.168], [7.486, 5.762, 8.659], [6.693, 7.176, 8.546], [5.198, 10.013, 6.022], [7.162, 1.516, 9.784], [8.448, 8.192, 6.458], [6.682, 2.907, 10.414], [0.362, 1.576, 15.729], [10.499, 6.681, 6.058], [5.989, 3.708, 5.335], [2.313, 4.898, 10.596], [9.522, 2.65, 11.352], [3.377, 1.341, 7.275], [6.032, 2.528, 14.763], [1.363, 6.176, 6.798], [6.69, 1.004, 18.753], [5.959, 2.256, 6.085], [3.883, 2.778, 10.27], [1.162, 3.162, 7.161], [6.44, 9.789, 7.043], [7.775, 3.853, 12.522], [1.218, 6.006, 9.983], [7.569, 0.44, 10.912], [8.837, 1.728, 7.306], [5.156, 6.067, 5.966], [8.263, 9.516, 8.861], [6.666, 4.734, 7.705], [5.213, 7.354, 9.163], [5.519, 6.757, 15.722], [4.788, 8.552, 5.419], [5.681, 1.045, 9.21], [4.698, 6.303, 10.22], [4.737, 2.256, 7.185], [4.223, 0.252, 11.212], [1.644, 3.34, 8.717], [6.424, 5.077, 6.111], [4.179, 1.21, 9.876], [8.424, 1.066, 14.05], [9.06, 6.017, 12.794], [0.888, 8.944, 13.177], [8.926, 6.031, 7.976], [8.643, 1.626, 8.913], [3.774, 10.405, 6.691], [6.973, 6.005, 18.233], [6.701, 4.245, 11.266], [4.245, 7.67, 7.923], [7.83, 5.786, 5.61], [5.213, 8.82, 9.916], [1.404, 4.589, 6.474], [9.672, 9.878, 16.792], [8.7, 9.834, 10.435], [8.938, 6.659, 6.465], [8.978, 0.225, 6.693], [0.497, 1.314, 13.098], [2.813, 1.052, 8.772], [10.324, 5.21, 10.276], [2.35, 3.306, 10.154], [1.536, 2.192, 10.997], [1.723, 7.935, 12.298], [5.578, 8.311, 12.452], [8.029, 9.513, 7.251], [4.427, 5.865, 19.936], [9.505, 1.506, 25.37], [4.257, 9.34, 24.269], [0.758, 7.9, 25.794], [6.006, 1.504, 25.371], [9.996, 1.176, 17.565], [9.505, 6.756, 25.369], [8.829, 3.614, 15.284], [2.507, 8.223, 23.977], [7.755, 9.342, 24.273], [2.506, 6.752, 25.366], [4.304, 4.449, 22.15], [0.752, 5.46, 25.736], [0.756, 4.089, 24.268], [2.624, 5.555, 21.658], [7.751, 5.462, 25.743], [0.717, 8.268, 20.683], [7.772, 9.619, 22.113], [7.757, 2.654, 25.796], [5.945, 0.882, 17.372], [6.006, 2.975, 23.981], [0.704, 6.88, 22.126], [7.757, 7.904, 25.797], [4.255, 7.901, 25.795], [7.754, 4.092, 24.271], [0.744, 1.634, 21.512], [9.575, 5.731, 21.684], [7.873, 8.306, 20.403], [4.398, 9.64, 22.004], [2.506, 2.972, 23.976], [4.254, 2.651, 25.795], [0.704, 3.104, 20.068], [7.751, 0.213, 25.745], [9.494, 0.253, 23.786], [9.63, 7.083, 20.108], [8.137, 5.217, 17.406], [0.758, 2.651, 25.794], [2.501, 0.248, 23.784], [3.966, 8.193, 20.464], [0.85, 4.323, 22.005], [2.37, 9.611, 20.355], [2.533, 0.514, 21.737], [4.159, 1.582, 21.581], [7.832, 6.825, 21.85], [9.57, 9.638, 20.164], [0.756, 9.339, 24.268], [9.504, 8.227, 23.981], [6.001, 0.252, 23.785], [0.752, 0.21, 25.738], [4.256, 4.09, 24.268], [2.502, 5.498, 23.784], [4.068, 6.981, 22.154], [3.309, 0.371, 16.422], [6.006, 6.753, 25.37], [6.0, 5.501, 23.783], [5.83, 5.94, 21.671], [0.674, 9.631, 22.228], [10.386, 3.528, 17.92], [4.256, 0.21, 25.741], [7.921, 1.684, 21.592], [6.007, 8.226, 23.982], [4.027, 8.675, 18.497], [9.493, 5.502, 23.784], [7.606, 3.334, 20.405], [5.914, 0.613, 21.612], [9.505, 2.977, 23.981], [2.506, 1.503, 25.368], [9.486, 0.387, 21.726], [4.255, 5.459, 25.739], [7.033, 6.797, 15.172], [7.502, 4.333, 22.087], [2.248, 7.046, 20.162], [3.617, 9.113, 16.767], [9.794, 4.666, 16.586], [7.717, 7.705, 13.01], [2.66, 5.852, 17.318], [3.615, 4.937, 18.509], [8.721, 8.739, 14.477], [5.947, 7.755, 20.586], [8.237, 1.633, 18.581], [0.78, 1.382, 18.967], [9.72, 4.558, 11.926], [1.146, 7.338, 10.886], [7.686, 2.68, 14.103], [7.521, 5.269, 10.244], [4.258, 6.362, 12.333], [7.543, 7.537, 18.36], [2.943, 2.56, 14.604], [5.511, 4.734, 12.16], [4.275, 3.452, 17.688], [9.467, 4.088, 20.281], [8.579, 8.552, 11.345], [1.196, 2.725, 14.415], [5.135, 8.353, 15.923], [5.598, 6.021, 17.287], [8.668, 7.941, 16.393], [2.151, 8.29, 16.044], [10.155, 0.124, 10.755], [4.554, 2.017, 16.208], [6.637, 10.215, 19.796], [10.21, 10.181, 14.442], [6.062, 2.107, 19.837], [4.325, 6.134, 14.824], [0.979, 4.316, 15.52], [2.044, 6.316, 15.298], [10.272, 6.472, 16.303], [6.823, 5.146, 19.625], [2.341, 4.204, 19.82]]}, "structure_after_r2SCAN": {"cell_angstrom": [10.5, 10.5, 31.0], "elements": "Si O O O O O O Si O Si O O Si O Si Si O O O O O O O Si O Si Si Si O Si O O Si O Si O O O Si Si O O O O O O Si Si O O O O O O Si Si O O O O O Si Si O O O O Si O Si O Si O Hf Hf O Hf Hf Hf O O Hf Hf O O Hf Hf O Hf O O O O O O O Hf O Hf Hf O O O Hf O O O O O O Hf O O Hf O O O Hf O O O Hf O O O Hf O Hf O O O O O O O Hf Hf O Hf Hf O O O O Nb Nb Tm O Nb O O O O Nb O Nb O Tm O O O O O O Nb O O Tm O O Tm O Tm O O O Tm O O O", "tags": "000101010101000101100110101010011100000101101001111000110010110010111110122221212221221211212122211112212211221111111222222112211121212112212111111111111111111111111111111111111111", "positions_angstrom": [[4.192, 7.309, 6.325], [10.113, 2.678, 7.001], [5.676, 0.878, 5.203], [0.701, 3.97, 13.078], [7.445, 2.252, 6.708], [3.197, 8.349, 11.602], [2.158, 2.069, 6.479], [4.634, 9.104, 11.352], [2.629, 6.923, 6.097], [0.089, 1.408, 11.651], [1.363, 6.406, 8.426], [2.078, 6.6, 13.001], [7.486, 5.762, 8.659], [6.693, 7.176, 8.546], [5.198, 10.013, 6.022], [7.166, 1.508, 9.806], [8.448, 8.192, 6.458], [6.838, 2.876, 10.561], [0.505, 1.454, 15.781], [10.499, 6.681, 6.058], [5.989, 3.708, 5.335], [2.287, 4.906, 10.604], [9.322, 2.425, 11.977], [3.377, 1.341, 7.275], [6.248, 2.229, 14.127], [1.363, 6.176, 6.798], [6.595, 1.052, 18.439], [5.959, 2.256, 6.085], [3.738, 2.702, 10.422], [1.162, 3.162, 7.161], [6.44, 9.789, 7.043], [7.846, 4.205, 12.529], [1.144, 5.946, 9.949], [7.547, 0.397, 10.92], [8.837, 1.728, 7.306], [5.156, 6.067, 5.966], [8.263, 9.516, 8.861], [6.666, 4.734, 7.705], [5.213, 7.354, 9.163], [5.373, 6.696, 15.429], [4.788, 8.552, 5.419], [5.652, 1.126, 9.267], [4.711, 6.262, 10.166], [4.737, 2.256, 7.185], [4.188, 0.197, 11.223], [1.644, 3.34, 8.717], [6.424, 5.077, 6.111], [4.135, 1.192, 9.919], [8.716, 0.795, 14.131], [9.45, 6.159, 12.879], [0.894, 8.99, 12.902], [8.926, 6.031, 7.976], [8.643, 1.626, 8.913], [3.774, 10.405, 6.691], [6.793, 5.965, 17.893], [6.741, 4.294, 11.284], [4.245, 7.67, 7.923], [7.83, 5.786, 5.61], [5.248, 8.82, 9.899], [1.404, 4.589, 6.474], [9.708, 9.728, 16.79], [8.682, 9.797, 10.429], [8.938, 6.659, 6.465], [8.978, 0.225, 6.693], [0.735, 1.172, 13.154], [2.813, 1.052, 8.772], [10.298, 5.066, 10.31], [2.249, 3.299, 10.19], [1.205, 2.329, 10.948], [1.687, 7.914, 12.104], [5.551, 8.281, 12.439], [8.029, 9.513, 7.251], [4.19, 5.85, 19.539], [9.188, 1.573, 24.954], [3.941, 9.407, 23.853], [0.442, 7.968, 25.378], [5.689, 1.572, 24.955], [9.968, 1.045, 17.512], [9.188, 6.823, 24.953], [8.918, 3.457, 14.95], [2.19, 8.29, 23.561], [7.438, 9.41, 23.856], [2.19, 6.819, 24.95], [3.999, 4.497, 21.738], [0.436, 5.527, 25.32], [0.44, 4.156, 23.852], [2.35, 5.62, 21.232], [7.434, 5.529, 25.327], [0.424, 8.319, 20.277], [7.484, 9.658, 21.719], [7.44, 2.722, 25.38], [6.122, 0.992, 16.944], [5.69, 3.042, 23.565], [0.398, 6.943, 21.717], [7.441, 7.971, 25.381], [3.939, 7.968, 25.379], [7.438, 4.159, 23.855], [0.355, 1.73, 21.236], [9.262, 5.806, 21.277], [7.563, 8.372, 20.027], [4.088, 9.71, 21.602], [2.19, 3.04, 23.56], [3.937, 2.718, 25.379], [0.47, 3.198, 19.767], [7.435, 0.28, 25.329], [9.178, 0.32, 23.37], [9.337, 7.142, 19.692], [7.996, 5.188, 17.098], [0.442, 2.718, 25.378], [2.185, 0.315, 23.368], [3.674, 8.276, 20.068], [0.598, 4.39, 21.593], [2.061, 9.643, 19.974], [2.161, 0.595, 21.293], [3.809, 1.639, 21.112], [7.539, 6.899, 21.457], [9.28, 9.733, 19.743], [0.44, 9.406, 23.852], [9.188, 8.294, 23.565], [5.685, 0.319, 23.369], [0.436, 0.277, 25.322], [3.939, 4.157, 23.852], [2.186, 5.565, 23.368], [3.774, 7.037, 21.734], [3.471, 0.383, 15.914], [5.69, 6.82, 24.954], [5.684, 5.568, 23.367], [5.544, 5.989, 21.263], [0.343, 9.694, 21.809], [10.117, 3.374, 17.72], [3.94, 0.277, 25.324], [7.531, 1.736, 21.326], [5.69, 8.293, 23.566], [3.753, 8.863, 18.12], [9.177, 5.569, 23.368], [7.37, 3.348, 20.063], [5.569, 0.694, 21.22], [9.189, 3.044, 23.565], [2.19, 1.57, 24.952], [9.148, 0.468, 21.332], [3.939, 5.526, 25.323], [6.92, 6.846, 14.982], [7.229, 4.407, 21.711], [1.982, 7.107, 19.761], [3.389, 9.138, 16.358], [9.656, 4.517, 16.337], [7.748, 7.654, 12.972], [2.689, 6.133, 16.971], [3.456, 4.946, 18.079], [8.899, 8.606, 14.393], [5.647, 7.8, 20.182], [8.173, 1.636, 18.527], [0.831, 1.397, 18.815], [9.762, 4.604, 12.064], [1.02, 7.327, 10.748], [7.982, 2.338, 13.651], [7.506, 5.306, 10.228], [4.152, 6.236, 12.234], [7.267, 7.516, 18.036], [3.03, 2.651, 14.395], [5.443, 4.633, 12.082], [4.132, 3.492, 17.201], [9.198, 4.157, 19.939], [8.565, 8.48, 11.276], [1.273, 2.648, 14.44], [4.854, 8.247, 15.619], [5.432, 5.939, 16.962], [8.641, 7.854, 16.281], [1.772, 8.5, 15.624], [10.103, 0.124, 10.799], [4.746, 2.067, 15.71], [6.371, 10.252, 19.431], [10.528, 9.951, 14.542], [5.828, 2.158, 19.411], [4.266, 5.997, 14.51], [1.006, 4.227, 15.596], [1.739, 6.331, 15.084], [10.178, 6.34, 16.07], [6.59, 5.148, 19.286], [2.059, 4.301, 19.337]]}, "notes_on_the_results": {"known_limit": "Where our DFT code holds a lanthanide's 4f shell in the core, it uses pslibrary's PAW files with an added f projector. That projector was set by agreement with VASP, so a repeat in VASP isn't wholly independent. "}, "run_times": ["melt and quench of 2 cells with the learned potential PET-MAD, 64 runs (180 atoms): 2,581 to 5,042 s each on 4 vCPUs (AMD EPYC, Intel Xeon).", "r²SCAN relaxation in our DFT code, 128 runs (180 atoms): 157 to 736 s each on 16 vCPUs (AMD EPYC, Intel Xeon).", "HSE06 single point in our DFT code, 4 runs (180 atoms): 952 to 1,019 s each on 16 vCPUs (AMD EPYC)."]}